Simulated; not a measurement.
{"material": "monolayer WSi₂N₄ on PtTe₂", "family": "contacts to monolayer semiconductors", "design": {"channel": "WSi2N4", "contact": "PtTe2", "face": null}, "system": "monolayer WSi₂N₄ on PtTe₂", "channel": "WSi₂N₄", "contact": "PtTe₂", "contact_structure": "1T", "contact_face": "(0001)", "method": "One unstrained sheet on a slab of the contact, relaxed in r²SCAN+rVV10 by our DFT code, with 0.1 eV of Gaussian smearing, from a structure that the learned potential PET-MAD had chosen and relaxed. The free sheet's HSE06 band edges, with spin–orbit shifts from r²SCAN in VASP, are placed by the electrostatic potential at the sheet's innermost atoms. The values are the cells' weighted mean.", "check_against_measurements": {"summary": "Against published spectra of 18 monolayers on clean conductors (such as those of Bruix et al.), hole barriers were 0.20 eV off (root mean square, and 0.64 at worst), and the change from one channel to another 0.13 eV off, while three monolayer transistors' electron barriers (Xing et al. and Liu et al.) were 0.16 to 0.63 eV under the calculated ones. The change from one contact to another is much less sure: in those spectra it was 0.23 eV off, no better than predicting no change (0.20), and in devices, mostly of thicker flakes that were calculated as one sheet, it was 0.34 eV off against 0.42, a gain that rests on one laboratory's series, with only 5 of 14 large calculated changes measured at half their size or more. One more measured contact gave no result, as its relaxation didn't settle. A later comparison, with one spectrum each of MoSSe, WSSe, PtTe₂, phosphorene, arsenene and PbI₂ (such as that of Sakano et al.), was worse: their hole barriers were 0.38 eV off (0.73 for phosphorene), and a change of channel 0.41 eV, against 0.73 for predicting none. Beyond those, only the dichalcogenides of Mo and W, PtSe₂, InSe and GaSe were compared. The other properties, the metallic compounds and most of the other contacts weren't.", "properties": {"electron barrier": {"bar": "missed, with an error of 0.23 eV in a change of contact in spectra, against 0.20 for predicting no change, though it met the bar in devices and, over all the spectra, for a change of channel", "least_change_taken_as_resolved": "0.45 eV"}, "hole barrier": {"bar": "missed, with an error of 0.23 eV in a change of contact in spectra, against 0.20 for predicting no change, though it met the bar in devices and, over all the spectra, for a change of channel", "least_change_taken_as_resolved": "0.45 eV"}}, "failed": {"a barrier's change between two contacts, against spectra": "an error in a change of 0.23 eV, against a bar of 0.40 and 0.20 for predicting no change, though it beat that against devices"}}, "limits": "This is an ideal, clean and static contact to an undoped sheet, unlike a metal that is evaporated straight onto one. The free sheet's edges are moved rigidly, which leaves out the contact's screening of the gap and the mixing of their states. Barriers read from transistors can be far lower. Only pure Fe, Co and Ni have spin, and no charge density wave is looked for, though a contact's free top layer can relax into one. The sheet can shift one thin slab's work function by up to about 0.3 eV.", "definitions": "The electron barrier is the sheet's conduction edge less the Fermi level, and the hole barrier the Fermi level less its valence edge. The spacing is between the two facing planes of atoms. The work of separation parts the two without letting either relax.", "free_sheet": {"structure": "MoSi₂N₄ type (α₁)", "lattice_A": [2.892, 2.892], "ionisation_energy_eV": 5.548, "electron_affinity_eV": 2.854}, "values": {"electron_barrier_eV": 1.376, "hole_barrier_eV": 1.318, "work_function_of_slab_underside_eV": 4.419, "vacuum_level_change_on_adding_sheet_eV": -0.184, "rigid_work_of_separation_J_per_m2": 0.274, "spacing_between_outer_planes_A": 3.542}, "cells": [{"contact_thickness": "2 layers", "contact_strains": [-0.0249, -0.0249], "area_A2": 94.15, "weight": 0.615, "values": {"electron_barrier_eV": 1.334, "hole_barrier_eV": 1.36, "work_function_of_slab_underside_eV": 4.37, "vacuum_level_change_on_adding_sheet_eV": -0.178, "rigid_work_of_separation_J_per_m2": 0.279, "spacing_between_outer_planes_A": 3.554}, "largest_force_eV_per_A": 0.003, "structure_from_learned_potential": {"cell_A": [[-2.892, 10.018, 0.0], [-7.23, -7.513, 0.0], [0.0, 0.0, 33.182]], "symbols": ["W", "N", "Si", "N", "N", "Si", "N", "W", "N", "Si", "N", "N", "Si", "N", "W", "N", "Si", "N", "N", "Si", "N", "W", "N", "Si", "N", "N", "Si", "N", "W", "N", "Si", "N", "N", "Si", "N", "W", "N", "Si", "N", "N", "Si", "N", "W", "N", "Si", "N", "N", "Si", "N", "W", "N", "Si", "N", "N", "Si", "N", "W", "N", "Si", "N", "N", "Si", "N", "W", "N", "Si", "N", "N", "Si", "N", "W", "N", "Si", "N", "N", "Si", "N", "W", "N", "Si", "N", "N", "Si", "N", "W", "N", "Si", "N", "N", "Si", "N", "Te", "Te", "Te", "Te", "Te", "Te", "Te", "Pt", "Pt", "Pt", "Pt", "Pt", "Pt", "Pt", "Te", "Te", "Te", "Te", "Te", "Te", "Te", "Te", "Te", "Te", "Te", "Te", "Te", "Te", "Pt", "Pt", "Pt", "Pt", "Pt", "Pt", "Pt", "Te", "Te", "Te", "Te", "Te", "Te", "Te"], "positions_A": [[-8.154, 3.153, 22.674], [-8.155, 4.822, 23.947], [-8.155, 4.82, 25.673], [-6.709, 3.986, 26.181], [-8.154, 4.823, 21.409], [-8.152, 4.825, 19.683], [-6.707, 3.992, 19.178], [-9.6, 5.658, 22.678], [-9.601, 7.328, 23.948], [-9.601, 7.325, 25.674], [-8.155, 6.491, 26.182], [-9.6, 7.328, 21.41], [-9.598, 7.329, 19.686], [-8.15, 6.496, 19.19], [-11.046, 8.163, 22.676], [-11.047, 9.832, 23.945], [-11.047, 9.83, 25.671], [-9.601, 8.996, 26.181], [-11.046, 9.832, 21.401], [-11.044, 9.832, 19.673], [-9.595, 8.997, 19.178], [-6.708, 5.657, 22.68], [-6.709, 7.327, 23.95], [-6.709, 7.325, 25.675], [-5.262, 6.491, 26.182], [-6.708, 7.328, 21.416], [-6.706, 7.328, 19.695], [-5.264, 6.493, 19.188], [-8.155, 8.163, 22.68], [-8.155, 9.832, 23.947], [-8.155, 9.83, 25.673], [-6.709, 8.996, 26.182], [-8.154, 9.832, 21.409], [-8.151, 9.832, 19.684], [-6.705, 8.995, 19.189], [-9.6, 10.667, 22.675], [-9.601, 12.336, 23.945], [-9.601, 12.334, 25.671], [-8.155, 11.5, 26.181], [-9.6, 12.336, 21.402], [-9.598, 12.337, 19.674], [-8.15, 11.501, 19.176], [-5.261, 8.163, 22.68], [-5.262, 9.832, 23.947], [-5.263, 9.83, 25.673], [-3.816, 8.995, 26.18], [-5.261, 9.832, 21.409], [-5.26, 9.832, 19.684], [-3.817, 8.996, 19.176], [-6.708, 10.667, 22.678], [-6.709, 12.336, 23.947], [-6.709, 12.334, 25.673], [-5.263, 11.5, 26.181], [-6.708, 12.336, 21.406], [-6.705, 12.337, 19.682], [-5.26, 11.502, 19.176], [-8.154, 13.17, 22.676], [-8.155, 14.84, 23.948], [-8.155, 14.838, 25.673], [-6.708, 14.004, 26.181], [-8.154, 14.84, 21.41], [-8.152, 14.841, 19.685], [-6.708, 14.007, 19.177], [-2.37, 8.163, 22.674], [-2.371, 9.832, 23.945], [-2.372, 9.829, 25.671], [-0.925, 8.995, 26.179], [-2.37, 9.832, 21.401], [-2.368, 9.832, 19.672], [-0.922, 8.998, 19.167], [-3.815, 10.667, 22.676], [-3.817, 12.336, 23.947], [-3.818, 12.334, 25.672], [-2.371, 11.499, 26.18], [-3.816, 12.337, 21.406], [-3.814, 12.338, 19.681], [-2.368, 11.505, 19.176], [-5.262, 13.171, 22.677], [-5.263, 14.841, 23.947], [-5.263, 14.838, 25.673], [-3.817, 14.004, 26.181], [-5.262, 14.841, 21.406], [-5.261, 14.841, 19.681], [-3.813, 14.008, 19.177], [-6.708, 15.676, 22.678], [-6.708, 17.345, 23.947], [-6.709, 17.343, 25.673], [-5.262, 16.509, 26.18], [-6.708, 17.345, 21.407], [-6.707, 17.345, 19.681], [-5.262, 16.51, 19.174], [0.002, -0.007, 15.663], [-2.281, 3.214, 15.672], [-3.937, -0.353, 15.664], [-5.592, -3.954, 15.66], [-4.538, 6.436, 15.662], [-6.208, 2.849, 15.661], [-7.864, -0.714, 15.661], [-2.074, 0.95, 14.224], [-4.344, 4.168, 14.222], [-5.999, 0.59, 14.214], [-7.654, -2.988, 14.222], [-3.726, -2.629, 14.232], [-8.269, 3.809, 14.212], [-2.693, 7.748, 14.211], [-1.875, -1.315, 12.808], [-4.139, 1.904, 12.806], [-5.791, -1.68, 12.809], [-7.447, -5.251, 12.805], [-6.409, 5.128, 12.808], [-8.064, 1.545, 12.792], [-2.488, 5.48, 12.804], [0.0, 0.0, 9.867], [-2.272, 3.22, 9.867], [-3.925, -0.358, 9.867], [-5.577, -3.936, 9.867], [-4.544, 6.44, 9.867], [-6.197, 2.862, 9.867], [-7.849, -0.716, 9.867], [-2.066, 0.954, 8.444], [-4.338, 4.174, 8.444], [-5.99, 0.596, 8.444], [-7.643, -2.981, 8.444], [-3.718, -2.624, 8.444], [-8.262, 3.816, 8.444], [-2.685, 7.752, 8.444], [-1.859, -1.312, 7.0], [-4.131, 1.908, 7.0], [-5.784, -1.67, 7.0], [-7.436, -5.247, 7.0], [-6.403, 5.128, 7.0], [-8.056, 1.55, 7.0], [-2.479, 5.486, 7.0]]}, "structure_after_dft": {"cell_A": [[-2.892, 10.018, 0.0], [-7.23, -7.513, 0.0], [0.0, 0.0, 33.182]], "symbols": ["W", "N", "Si", "N", "N", "Si", "N", "W", "N", "Si", "N", "N", "Si", "N", "W", "N", "Si", "N", "N", "Si", "N", "W", "N", "Si", "N", "N", "Si", "N", "W", "N", "Si", "N", "N", "Si", "N", "W", "N", "Si", "N", "N", "Si", "N", "W", "N", "Si", "N", "N", "Si", "N", "W", "N", "Si", "N", "N", "Si", "N", "W", "N", "Si", "N", "N", "Si", "N", "W", "N", "Si", "N", "N", "Si", "N", "W", "N", "Si", "N", "N", "Si", "N", "W", "N", "Si", "N", "N", "Si", "N", "W", "N", "Si", "N", "N", "Si", "N", "Te", "Te", "Te", "Te", "Te", "Te", "Te", "Pt", "Pt", "Pt", "Pt", "Pt", "Pt", "Pt", "Te", "Te", "Te", "Te", "Te", "Te", "Te", "Te", "Te", "Te", "Te", "Te", "Te", "Te", "Pt", "Pt", "Pt", "Pt", "Pt", "Pt", "Pt", "Te", "Te", "Te", "Te", "Te", "Te", "Te"], "positions_A": [[-8.165, 3.141, 22.628], [-8.165, 4.81, 23.88], [-8.165, 4.811, 25.614], [-6.719, 3.976, 26.107], [-8.165, 4.811, 21.38], [-8.165, 4.812, 19.648], [-6.72, 3.978, 19.154], [-9.611, 5.646, 22.629], [-9.612, 7.315, 23.88], [-9.611, 7.315, 25.614], [-8.165, 6.48, 26.108], [-9.611, 7.316, 21.381], [-9.61, 7.316, 19.648], [-8.163, 6.482, 19.165], [-11.057, 8.15, 22.628], [-11.057, 9.82, 23.878], [-11.056, 9.82, 25.612], [-9.611, 8.985, 26.107], [-11.057, 9.82, 21.375], [-11.056, 9.82, 19.64], [-9.608, 8.984, 19.155], [-6.719, 5.645, 22.632], [-6.718, 7.315, 23.882], [-6.719, 7.315, 25.615], [-5.272, 6.48, 26.108], [-6.719, 7.315, 21.386], [-6.719, 7.315, 19.655], [-5.276, 6.48, 19.162], [-8.165, 8.15, 22.632], [-8.165, 9.821, 23.88], [-8.165, 9.82, 25.614], [-6.719, 8.985, 26.108], [-8.164, 9.82, 21.38], [-8.164, 9.819, 19.647], [-6.718, 8.982, 19.163], [-9.611, 10.655, 22.628], [-9.611, 12.324, 23.878], [-9.611, 12.324, 25.612], [-8.165, 11.49, 26.107], [-9.611, 12.324, 21.375], [-9.61, 12.324, 19.64], [-8.164, 11.487, 19.149], [-5.272, 8.15, 22.631], [-5.272, 9.821, 23.88], [-5.273, 9.82, 25.614], [-3.827, 8.985, 26.107], [-5.272, 9.82, 21.379], [-5.272, 9.819, 19.646], [-3.828, 8.983, 19.152], [-6.718, 10.655, 22.629], [-6.718, 12.324, 23.878], [-6.719, 12.324, 25.613], [-5.273, 11.49, 26.107], [-6.718, 12.324, 21.375], [-6.718, 12.323, 19.641], [-5.272, 11.488, 19.148], [-8.165, 13.158, 22.628], [-8.164, 14.828, 23.88], [-8.164, 14.828, 25.614], [-6.718, 13.994, 26.107], [-8.165, 14.828, 21.38], [-8.166, 14.828, 19.647], [-6.721, 13.994, 19.148], [-2.381, 8.15, 22.627], [-2.381, 9.82, 23.878], [-2.381, 9.82, 25.612], [-0.935, 8.985, 26.106], [-2.381, 9.82, 21.375], [-2.381, 9.82, 19.639], [-0.935, 8.985, 19.146], [-3.826, 10.655, 22.628], [-3.827, 12.324, 23.879], [-3.827, 12.324, 25.613], [-2.381, 11.489, 26.106], [-3.827, 12.324, 21.376], [-3.826, 12.325, 19.641], [-2.38, 11.492, 19.15], [-5.273, 13.159, 22.627], [-5.273, 14.828, 23.878], [-5.273, 14.828, 25.613], [-3.827, 13.994, 26.107], [-5.273, 14.829, 21.376], [-5.274, 14.829, 19.641], [-3.825, 13.996, 19.15], [-6.719, 15.663, 22.628], [-6.718, 17.333, 23.879], [-6.718, 17.333, 25.613], [-5.272, 16.498, 26.106], [-6.719, 17.333, 21.379], [-6.72, 17.332, 19.645], [-5.274, 16.498, 19.149], [0.004, -0.001, 15.598], [-2.273, 3.219, 15.603], [-3.926, -0.351, 15.599], [-5.581, -3.942, 15.598], [-4.536, 6.44, 15.599], [-6.198, 2.857, 15.599], [-7.854, -0.712, 15.598], [-2.065, 0.955, 14.154], [-4.337, 4.173, 14.155], [-5.991, 0.596, 14.152], [-7.644, -2.982, 14.155], [-3.718, -2.624, 14.16], [-8.262, 3.815, 14.151], [-2.685, 7.752, 14.15], [-1.861, -1.311, 12.771], [-4.131, 1.908, 12.771], [-5.783, -1.672, 12.773], [-7.436, -5.247, 12.77], [-6.402, 5.129, 12.772], [-8.055, 1.55, 12.766], [-2.479, 5.485, 12.77], [0.0, 0.0, 10.125], [-2.272, 3.22, 10.125], [-3.925, -0.358, 10.125], [-5.577, -3.936, 10.125], [-4.544, 6.44, 10.125], [-6.197, 2.862, 10.125], [-7.849, -0.716, 10.125], [-2.066, 0.954, 8.74], [-4.338, 4.174, 8.74], [-5.99, 0.596, 8.74], [-7.643, -2.981, 8.74], [-3.718, -2.624, 8.74], [-8.262, 3.816, 8.74], [-2.685, 7.752, 8.74], [-1.859, -1.312, 7.295], [-4.131, 1.908, 7.295], [-5.784, -1.67, 7.295], [-7.436, -5.247, 7.295], [-6.403, 5.128, 7.295], [-8.056, 1.55, 7.295], [-2.479, 5.486, 7.295]]}}, {"contact_thickness": "2 layers", "contact_strains": [0.0397, 0.0397], "area_A2": 137.61, "weight": 0.385, "values": {"electron_barrier_eV": 1.443, "hole_barrier_eV": 1.251, "work_function_of_slab_underside_eV": 4.497, "vacuum_level_change_on_adding_sheet_eV": -0.195, "rigid_work_of_separation_J_per_m2": 0.267, "spacing_between_outer_planes_A": 3.522}, "largest_force_eV_per_A": 0.008, "structure_from_learned_potential": {"cell_A": [[-1.446, -12.522, 0.0], [10.121, -7.513, 0.0], [0.0, 0.0, 32.291]], "symbols": ["W", "N", "Si", "N", "N", "Si", "N", "W", "N", "Si", "N", "N", "Si", "N", "W", "N", "Si", "N", "N", "Si", "N", "W", "N", "Si", "N", "N", "Si", "N", "W", "N", "Si", "N", "N", "Si", "N", "W", "N", "Si", "N", "N", "Si", "N", "W", "N", "Si", "N", "N", "Si", "N", "W", "N", "Si", "N", "N", "Si", "N", "W", "N", "Si", "N", "N", "Si", "N", "W", "N", "Si", "N", "N", "Si", "N", "W", "N", "Si", "N", "N", "Si", "N", "W", "N", "Si", "N", "N", "Si", "N", "W", "N", "Si", "N", "N", "Si", "N", "W", "N", "Si", "N", "N", "Si", "N", "W", "N", "Si", "N", "N", "Si", "N", "W", "N", "Si", "N", "N", "Si", "N", "W", "N", "Si", "N", "N", "Si", "N", "W", "N", "Si", "N", "N", "Si", "N", "W", "N", "Si", "N", "N", "Si", "N", "Te", "Te", "Te", "Te", "Te", "Te", "Te", "Te", "Te", "Pt", "Pt", "Pt", "Pt", "Pt", "Pt", "Pt", "Pt", "Pt", "Te", "Te", "Te", "Te", "Te", "Te", "Te", "Te", "Te", "Te", "Te", "Te", "Te", "Te", "Te", "Te", "Te", "Te", "Pt", "Pt", "Pt", "Pt", "Pt", "Pt", "Pt", "Pt", "Pt", "Te", "Te", "Te", "Te", "Te", "Te", "Te", "Te", "Te"], "positions_A": [[11.57, -28.863, 21.786], [11.57, -27.194, 23.056], [11.57, -27.195, 24.782], [13.016, -28.03, 25.291], [11.57, -27.195, 20.512], [11.572, -27.194, 18.782], [13.02, -28.03, 18.284], [10.125, -26.359, 21.786], [10.124, -24.689, 23.057], [10.124, -24.691, 24.783], [11.57, -25.525, 25.291], [10.123, -24.689, 20.519], [10.125, -24.689, 18.795], [11.572, -25.52, 18.292], [8.678, -23.855, 21.788], [8.678, -22.185, 23.057], [8.678, -22.187, 24.782], [10.124, -23.021, 25.291], [8.678, -22.187, 20.52], [8.68, -22.187, 18.798], [10.123, -23.021, 18.285], [15.908, -31.368, 21.785], [15.908, -29.698, 23.056], [15.908, -29.7, 24.782], [17.354, -30.534, 25.291], [15.908, -29.698, 20.515], [15.91, -29.697, 18.788], [17.356, -30.532, 18.288], [14.463, -28.864, 21.788], [14.462, -27.193, 23.057], [14.462, -27.195, 24.783], [15.908, -28.03, 25.29], [14.462, -27.195, 20.519], [14.463, -27.195, 18.796], [15.91, -28.026, 18.286], [13.016, -26.36, 21.787], [13.016, -24.689, 23.057], [13.016, -24.691, 24.783], [14.462, -25.525, 25.291], [13.016, -24.689, 20.522], [13.017, -24.69, 18.8], [14.459, -25.526, 18.293], [11.57, -23.854, 21.787], [11.57, -22.185, 23.056], [11.57, -22.187, 24.782], [13.016, -23.021, 25.291], [11.569, -22.184, 20.512], [11.572, -22.185, 18.783], [13.021, -23.022, 18.292], [10.125, -21.35, 21.786], [10.124, -19.68, 23.056], [10.124, -19.682, 24.782], [11.57, -20.516, 25.29], [10.126, -19.679, 20.517], [10.126, -19.68, 18.791], [11.571, -20.514, 18.281], [8.679, -18.846, 21.787], [8.678, -17.176, 23.056], [8.678, -17.178, 24.782], [10.124, -18.012, 25.29], [8.678, -17.178, 20.516], [8.68, -17.177, 18.79], [10.126, -18.011, 18.282], [17.354, -28.863, 21.787], [17.353, -27.194, 23.056], [17.353, -27.195, 24.782], [18.8, -28.029, 25.29], [17.353, -27.193, 20.518], [17.355, -27.194, 18.792], [18.801, -28.032, 18.301], [15.908, -26.358, 21.786], [15.908, -24.689, 23.056], [15.908, -24.691, 24.782], [17.354, -25.525, 25.29], [15.909, -24.689, 20.512], [15.909, -24.69, 18.783], [17.356, -25.525, 18.282], [14.463, -23.855, 21.787], [14.461, -22.185, 23.057], [14.462, -22.187, 24.782], [15.908, -23.021, 25.29], [14.463, -22.184, 20.518], [14.464, -22.185, 18.794], [15.909, -23.018, 18.284], [13.016, -21.35, 21.786], [13.016, -19.681, 23.056], [13.016, -19.682, 24.782], [14.462, -20.516, 25.29], [13.016, -19.682, 20.517], [13.017, -19.681, 18.791], [14.461, -20.516, 18.286], [11.571, -18.845, 21.787], [11.57, -17.176, 23.056], [11.57, -17.178, 24.782], [13.016, -18.012, 25.29], [11.568, -17.175, 20.517], [11.571, -17.176, 18.791], [13.02, -18.009, 18.299], [10.124, -16.341, 21.787], [10.124, -14.672, 23.056], [10.124, -14.673, 24.782], [11.57, -15.508, 25.29], [10.126, -14.672, 20.518], [10.126, -14.672, 18.792], [11.57, -15.508, 18.282], [8.679, -13.837, 21.787], [8.677, -12.168, 23.056], [8.678, -12.169, 24.782], [10.124, -13.003, 25.29], [8.679, -12.168, 20.515], [8.681, -12.168, 18.787], [10.128, -13.004, 18.286], [17.354, -23.855, 21.786], [17.354, -22.185, 23.057], [17.353, -22.187, 24.782], [18.8, -23.021, 25.29], [17.352, -22.184, 20.52], [17.353, -22.184, 18.796], [18.798, -23.018, 18.299], [15.908, -21.349, 21.788], [15.908, -19.68, 23.056], [15.908, -19.682, 24.782], [17.354, -20.516, 25.29], [15.907, -19.681, 20.515], [15.909, -19.681, 18.788], [17.356, -20.516, 18.287], [14.462, -18.846, 21.787], [14.461, -17.176, 23.057], [14.462, -17.178, 24.782], [15.908, -18.012, 25.29], [14.464, -17.175, 20.52], [14.465, -17.175, 18.796], [15.908, -18.011, 18.288], [5.786, -13.342, 14.876], [2.398, -10.847, 14.857], [-0.943, -8.347, 14.857], [6.278, -9.166, 14.875], [2.901, -6.679, 14.881], [-0.478, -4.163, 14.874], [6.767, -4.982, 14.878], [3.361, -2.482, 14.878], [0.007, 0.034, 14.852], [7.232, -11.394, 13.576], [3.86, -8.894, 13.577], [0.491, -6.386, 13.575], [7.712, -7.214, 13.57], [4.34, -4.715, 13.591], [0.962, -2.209, 13.572], [6.755, -15.565, 13.574], [3.374, -13.068, 13.573], [0.004, -10.559, 13.542], [4.822, -11.12, 12.299], [1.458, -8.606, 12.286], [8.201, -13.617, 12.298], [5.299, -6.938, 12.304], [1.934, -4.437, 12.304], [8.672, -9.445, 12.296], [4.339, -15.294, 12.304], [0.967, -12.795, 12.284], [7.706, -17.788, 12.284], [5.784, -13.357, 9.59], [2.41, -10.852, 9.59], [-0.964, -8.348, 9.59], [6.266, -9.183, 9.59], [2.892, -6.678, 9.59], [-0.482, -4.174, 9.59], [6.748, -5.009, 9.59], [3.374, -2.504, 9.59], [0.0, 0.0, 9.59], [7.23, -11.409, 8.301], [3.856, -8.905, 8.301], [0.482, -6.4, 8.301], [7.712, -7.235, 8.301], [4.338, -4.731, 8.301], [0.964, -2.226, 8.301], [6.748, -15.583, 8.301], [3.374, -13.079, 8.301], [0.0, -10.574, 8.301], [4.82, -11.131, 7.0], [1.446, -8.626, 7.0], [8.194, -13.635, 7.0], [5.302, -6.957, 7.0], [1.928, -4.452, 7.0], [8.676, -9.461, 7.0], [4.338, -15.305, 7.0], [0.964, -12.8, 7.0], [7.712, -17.809, 7.0]]}, "structure_after_dft": {"cell_A": [[-1.446, -12.522, 0.0], [10.121, -7.513, 0.0], [0.0, 0.0, 32.291]], "symbols": ["W", "N", "Si", "N", "N", "Si", "N", "W", "N", "Si", "N", "N", "Si", "N", "W", "N", "Si", "N", "N", "Si", "N", "W", "N", "Si", "N", "N", "Si", "N", "W", "N", "Si", "N", "N", "Si", "N", "W", "N", "Si", "N", "N", "Si", "N", "W", "N", "Si", "N", "N", "Si", "N", "W", "N", "Si", "N", "N", "Si", "N", "W", "N", "Si", "N", "N", "Si", "N", "W", "N", "Si", "N", "N", "Si", "N", "W", "N", "Si", "N", "N", "Si", "N", "W", "N", "Si", "N", "N", "Si", "N", "W", "N", "Si", "N", "N", "Si", "N", "W", "N", "Si", "N", "N", "Si", "N", "W", "N", "Si", "N", "N", "Si", "N", "W", "N", "Si", "N", "N", "Si", "N", "W", "N", "Si", "N", "N", "Si", "N", "W", "N", "Si", "N", "N", "Si", "N", "W", "N", "Si", "N", "N", "Si", "N", "Te", "Te", "Te", "Te", "Te", "Te", "Te", "Te", "Te", "Pt", "Pt", "Pt", "Pt", "Pt", "Pt", "Pt", "Pt", "Pt", "Te", "Te", "Te", "Te", "Te", "Te", "Te", "Te", "Te", "Te", "Te", "Te", "Te", "Te", "Te", "Te", "Te", "Te", "Pt", "Pt", "Pt", "Pt", "Pt", "Pt", "Pt", "Pt", "Pt", "Te", "Te", "Te", "Te", "Te", "Te", "Te", "Te", "Te"], "positions_A": [[11.559, -28.875, 21.777], [11.559, -27.206, 23.028], [11.56, -27.206, 24.763], [13.005, -28.041, 25.257], [11.559, -27.206, 20.524], [11.559, -27.206, 18.788], [13.006, -28.042, 18.298], [10.114, -26.371, 21.777], [10.114, -24.702, 23.029], [10.114, -24.702, 24.763], [11.56, -25.536, 25.257], [10.113, -24.701, 20.527], [10.113, -24.701, 18.793], [11.559, -25.533, 18.303], [8.667, -23.867, 21.778], [8.668, -22.197, 23.029], [8.668, -22.197, 24.763], [10.114, -23.032, 25.257], [8.668, -22.199, 20.528], [8.667, -22.198, 18.795], [10.112, -23.032, 18.297], [15.897, -31.38, 21.777], [15.898, -29.711, 23.029], [15.897, -29.71, 24.763], [17.343, -30.545, 25.257], [15.897, -29.71, 20.525], [15.896, -29.71, 18.79], [17.342, -30.544, 18.299], [14.452, -28.876, 21.778], [14.451, -27.206, 23.029], [14.451, -27.206, 24.763], [15.897, -28.041, 25.257], [14.451, -27.207, 20.527], [14.451, -27.207, 18.793], [15.898, -28.039, 18.3], [13.005, -26.372, 21.777], [13.005, -24.702, 23.029], [13.005, -24.702, 24.763], [14.451, -25.536, 25.257], [13.005, -24.702, 20.529], [13.005, -24.702, 18.796], [14.448, -25.538, 18.305], [11.559, -23.866, 21.778], [11.559, -22.197, 23.028], [11.56, -22.197, 24.763], [13.005, -23.032, 25.257], [11.559, -22.197, 20.524], [11.559, -22.197, 18.788], [13.008, -23.033, 18.305], [10.114, -21.362, 21.777], [10.114, -19.693, 23.029], [10.114, -19.693, 24.763], [11.56, -20.528, 25.257], [10.115, -19.692, 20.527], [10.114, -19.692, 18.792], [11.559, -20.526, 18.296], [8.668, -18.858, 21.778], [8.667, -17.188, 23.029], [8.668, -17.188, 24.763], [10.114, -18.023, 25.257], [8.668, -17.19, 20.526], [8.668, -17.189, 18.792], [10.113, -18.023, 18.296], [17.343, -28.876, 21.777], [17.343, -27.206, 23.029], [17.343, -27.206, 24.763], [18.789, -28.041, 25.257], [17.342, -27.205, 20.527], [17.343, -27.206, 18.794], [18.789, -28.043, 18.312], [15.897, -26.371, 21.777], [15.897, -24.701, 23.028], [15.897, -24.702, 24.763], [17.343, -25.536, 25.257], [15.898, -24.701, 20.524], [15.897, -24.702, 18.788], [17.344, -25.537, 18.296], [14.452, -23.867, 21.778], [14.451, -22.197, 23.029], [14.451, -22.197, 24.763], [15.897, -23.032, 25.257], [14.452, -22.197, 20.527], [14.452, -22.197, 18.793], [15.897, -23.031, 18.297], [13.005, -21.363, 21.777], [13.005, -19.693, 23.029], [13.005, -19.693, 24.763], [14.451, -20.527, 25.257], [13.005, -19.694, 20.527], [13.005, -19.693, 18.794], [14.449, -20.528, 18.301], [11.56, -18.858, 21.778], [11.559, -17.188, 23.029], [11.56, -17.188, 24.763], [13.005, -18.023, 25.257], [11.558, -17.188, 20.527], [11.559, -17.188, 18.792], [13.007, -18.022, 18.311], [10.113, -16.354, 21.778], [10.114, -14.684, 23.029], [10.114, -14.684, 24.763], [11.56, -15.519, 25.257], [10.115, -14.684, 20.528], [10.114, -14.684, 18.794], [11.558, -15.52, 18.296], [8.668, -13.849, 21.778], [8.667, -12.18, 23.029], [8.668, -12.179, 24.763], [10.114, -13.014, 25.257], [8.668, -12.179, 20.526], [8.668, -12.179, 18.791], [10.114, -13.016, 18.302], [17.343, -23.867, 21.777], [17.343, -22.197, 23.029], [17.343, -22.197, 24.763], [18.789, -23.032, 25.257], [17.342, -22.196, 20.528], [17.342, -22.196, 18.795], [18.787, -23.031, 18.31], [15.897, -21.362, 21.778], [15.897, -19.692, 23.029], [15.897, -19.693, 24.763], [17.343, -20.528, 25.257], [15.897, -19.693, 20.526], [15.897, -19.694, 18.791], [17.344, -20.528, 18.3], [14.451, -18.858, 21.778], [14.451, -17.188, 23.029], [14.451, -17.188, 24.763], [15.897, -18.023, 25.257], [14.453, -17.187, 20.528], [14.452, -17.188, 18.795], [15.896, -18.025, 18.3], [5.779, -13.361, 14.785], [2.397, -10.86, 14.769], [-0.956, -8.361, 14.769], [6.266, -9.182, 14.785], [2.891, -6.692, 14.786], [-0.482, -4.178, 14.785], [6.756, -5.006, 14.784], [3.361, -2.502, 14.784], [0.001, 0.009, 14.767], [7.228, -11.412, 13.489], [3.854, -8.91, 13.484], [0.484, -6.404, 13.485], [7.709, -7.235, 13.482], [4.336, -4.734, 13.497], [0.96, -2.228, 13.482], [6.748, -15.585, 13.483], [3.37, -13.084, 13.483], [-0.001, -10.578, 13.463], [4.819, -11.136, 12.21], [1.449, -8.626, 12.2], [8.194, -13.636, 12.211], [5.298, -6.958, 12.213], [1.929, -4.455, 12.214], [8.67, -9.464, 12.209], [4.336, -15.311, 12.213], [0.963, -12.808, 12.198], [7.706, -17.81, 12.199], [5.784, -13.357, 9.771], [2.41, -10.852, 9.771], [-0.964, -8.348, 9.771], [6.266, -9.183, 9.771], [2.892, -6.678, 9.771], [-0.482, -4.174, 9.771], [6.748, -5.009, 9.771], [3.374, -2.504, 9.771], [0.0, 0.0, 9.771], [7.23, -11.409, 8.495], [3.856, -8.905, 8.495], [0.482, -6.4, 8.495], [7.712, -7.235, 8.495], [4.338, -4.731, 8.495], [0.964, -2.226, 8.495], [6.748, -15.583, 8.495], [3.374, -13.079, 8.495], [0.0, -10.574, 8.495], [4.82, -11.131, 7.196], [1.446, -8.626, 7.196], [8.194, -13.635, 7.196], [5.302, -6.957, 7.196], [1.928, -4.452, 7.196], [8.676, -9.461, 7.196], [4.338, -15.305, 7.196], [0.964, -12.8, 7.196], [7.712, -17.809, 7.196]]}}], "run_times": ["starting structure from the learned potential PET-MAD, 2 runs (133 to 187 atoms): 58 to 74 s each on 16 vCPUs (AMD EPYC).", "r²SCAN+rVV10 relaxation in our DFT code, 2 runs (133 to 187 atoms): 961 to 1,722 s each on 60 vCPUs (Intel Xeon).", "r²SCAN+rVV10 single point in our DFT code, 2 runs (133 to 187 atoms): 305 to 503 s each on 60 vCPUs (Intel Xeon).", "r²SCAN+rVV10 single points on the whole and its two parts in our DFT code, 2 runs (133 to 187 atoms): 240 to 500 s each on 60 vCPUs (Intel Xeon)."]}